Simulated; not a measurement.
{"formula": "BaCeAg2Br8", "space_group": "P-1", "property": "refractive index and optical absorption", "method": {"name": "r²SCAN+rVV10 by independent particles, moved to HSE06's gap, without excitons, local fields, phonons or spin–orbit coupling", "program": "dft", "known_error": "In our tests on 54 crystals with direct gaps over 1.2 eV, it missed the refractive index measured below the gap by 3% on average, while Abbe numbers were about a quarter too high, and absorption near the edge was often only half the measured."}, "notes": ["The onsets share the error of HSE06's gap. In our three tests on gaps that end in an empty f level, HSE06 without spin–orbit coupling lay 0 to 1.1 eV above the measured optical gap.", "Coordinates of k are in the reciprocal axes of the conventional cell.", "The remaining notes are on the crystal's structure and ground state.", "r²SCAN leaves the 4f electron of trivalent Ce at the Fermi level, which can make an insulator a metal. A partly filled 4f shell has several states in r²SCAN, and a calculation can end in one that is up to 0.1 eV per atom above the lowest.", "r²SCAN+rVV10 puts Cu's and Ag's filled d levels too high, so such a compound's gap is typically 1 to 2 eV too narrow, and can close."], "caution": "Some of these results are doubtful; see the notes after them.", "values": {"refractive_index_at_long_wavelengths": 2.09, "electronic_permittivity": 4.37, "refractive_index_at_589_nm": 1.96, "refractive_index_at_589_nm_by_polarisation": {"at 57° from a": 1.56, "at 21° from b": 2.06, "at 42° from a": 2.23}, "birefringence_at_long_wavelengths": 0.161, "birefringence_at_589_nm": 0.672, "abbe_number": null, "onset_of_direct_absorption_at_1_per_μm_eV": 1.55, "onset_above_band_gap_eV": 0.14, "onset_of_direct_absorption_at_10_per_μm_eV": 1.84, "direct_absorption_at_589_nm_per_μm": 6.0, "efficiency_of_an_ideal_solar_cell_0.5_μm_thick_by_direct_absorption_percent": 28.6}, "structure": {"cell": {"a": 6.572, "b": 6.95, "c": 9.387, "alpha": 111.45, "beta": 90.89, "gamma": 100.55}, "sites": [["Ag", "2i", 0.5235, 0.7175, 0.1961], ["Ba", "1a", 0, 0, 0], ["Ce", "1b", 0, 0, 0.5], ["Br", "2i", 0.0765, 0.7142, 0.2075], ["Br", "2i", 0.1317, 0.7701, 0.6582], ["Br", "2i", 0.3891, 0.2461, 0.5233], ["Br", "2i", 0.4631, 0.2711, 0.0777]], "relaxed_in": "r²SCAN+rVV10", "starting_structure": "a calculated one from the Alexandria database"}, "ground_state": {"method": "r²SCAN+rVV10", "program": "dft", "energy_above_hull_meV_per_atom": 67, "magnetic_order": "none"}, "notes_on_the_results": {"notes": ["Every transition is moved up by 1.05 eV, which makes the least direct gap 1.42 eV, as in HSE06. That is also its band gap, to within 0.02 eV.", "The transition across r²SCAN+rVV10's least direct gap, at the zone-boundary point k = (0, 0, 0.5), is forbidden or nearly so: its Kane energy 2|p|²/m is under 0.01 eV. No transition at that point up to 3.0 eV higher has a mean Kane energy of 1 eV.", "The polarisations' onsets lie close together: their spread, from where one reaches 1 per μm to where all do, is 0.07 eV.", "Up to 8 eV, the mean ε₂, smoothed by 0.1 eV, has peaks of 2.1 at 1.9 eV, 1.6 at 3.0 eV and 3.5 at 6.8 eV.", "Light of 589 nm lies above the direct gap, so the index there is the real part of a complex one, which we haven't tested and which can change fast with the wavelength. The mean index doesn't rise from 656 nm to 486, where it is 2.20 and 2.09, so it has no Abbe number.", "Sunlight (AM1.5G) offers 32.4 mA/cm² above the band gap of 1.41 eV, of which a film 500 nm thick on a mirror, with no reflection at its front, absorbs 27.9. With only the radiative loss of a perfect absorber with that gap, a film's efficiency would be 28.6%. That is as uncertain as the absorption near the edge.", "The shift exceeds the gap that it corrects, so the strength of the absorption near the edge is uncertain. r²SCAN+rVV10 misplaces the f levels of Ce, so the transitions from or to them are unreliable.", "Spin–orbit coupling, which is left out, narrows the band gap by 0.07 eV, and may move the onsets by as much.", "The remaining notes are on the crystal's structure and ground state.", "Its Ce comes out tetravalent, with no moment, which is doubtful in a compound without N, O, F or Cl: in our tests Ce was trivalent in all 30 such compounds that had a gap and a measured structure, though most of their formulas ask for that. So the real crystal, if it exists, may have moments on Ce, and then a narrower gap or none, whatever the method's usual error."]}, "run_times": {"this_property": ["HSE06 single point with band energies (12 atoms, 48 k-points, bands at 4 k-points): 2.9 min on 32 vCPUs (Intel Xeon).", "r²SCAN+rVV10 single point with independent-particle optics (12 atoms, 90 k-points, 143 bands, k·p interpolation between the k-points): 21 s on 16 vCPUs (AMD EPYC).", "r²SCAN+rVV10 single point with independent-particle optics (12 atoms, 90 k-points, 1 k-point for the optics, 34 empty bands): 18 s on 16 vCPUs (AMD EPYC).", "Together these used 1.7 vCPU-hours."]}}